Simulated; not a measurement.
{"formula": "Hf2Mn12P7", "space_group": "P-6", "property": "magnetic ground state among collinear orders", "method": {"name": "r²SCAN", "program": "dft", "known_error": "On metals of V to Ni other than oxides and halides in our tests, it told rightly whether a magnet has a net moment or is an antiferromagnet in 82 of 96, made strong magnets' net moments 14% too large on average, and gave moments to 13 of 22 that have no magnetic order. Its competing phases and elements may have used any of our builds. Put on one zero, their energies agreed within 0.13 meV per atom in nine of ten, but about one magnetic run in fifty ended in another state."}, "notes": ["The moments are spins alone, and a site's is that within a sphere whose radius is about 0.4 of its atom's shortest bond.", "A label such as Hf1 counts that element's sites, in the structure's order.", "The values with spin–orbit coupling rest on a further run, with no atom moved and the spins started along c. All the others leave it out.", "Plain r²SCAN's moments in the antiferromagnetic metals that we tested were about right where the measured ones are large, but 1 to 2 μB too high where those are about 2 μB or less. Plain r²SCAN also gives moments, small or large, to many metals that have no magnetic order.", "r²SCAN's large moments on Mn made several metals' volumes over 5% too large in our tests."], "caution": "Some of these results are doubtful; see the notes after them.", "structure": {"cell": {"a": 9.4, "c": 3.524}, "sites": [["Hf", "1a", 0, 0, 0], ["Hf", "1d", "1/3", "2/3", 0.5], ["Mn", "3j", 0.0982, 0.3831, 0], ["Mn", "3j", 0.3855, 0.2197, 0], ["Mn", "3k", 0.0552, 0.7673, 0.5], ["Mn", "3k", 0.5325, 0.1071, 0.5], ["P", "1e", "2/3", "1/3", 0], ["P", "3j", 0.0895, 0.6217, 0], ["P", "3k", 0.2421, 0.0445, 0.5]], "relaxed_in": "r²SCAN", "starting_structure": "a calculated one from the Alexandria database"}, "values": {"magnetic_order": "antiferromagnetic", "kind_of_order_is_decided_in_this_method": false, "net_moment_μB_per_formula_unit": 0.0, "site_moments_μB": {"Hf1": [0.06, -0.06], "Hf2": [0.07, -0.07], "Mn1": [2.58, -2.58, 2.49, -2.49, 2.25, -2.25], "Mn2": [2.62, -2.62, 2.29, -2.29, 1.81, -1.81], "Mn3": [2.43, -2.43, 2.19, -2.19, 1.9, -1.9], "Mn4": [3.49, -3.49, 3.4, -3.4, 3.35, -3.35], "P2": [0.08, -0.08, 0.02, -0.02], "P3": [0.09, -0.09, 0.0]}, "with_spin_orbit": {"sizes_of_spin_moments_μB": {"Mn": {"from": 1.81, "to": 3.49}}}, "without_it_on_the_same_k_points": {"sizes_of_spin_moments_μB": {"Mn": {"from": 1.81, "to": 3.49}}}, "list_of_orders": [{"order": "the ground state's order (spins opposed in none of the Mn1–Mn3 pairs at 2.52 Å, none of the Mn2–Mn3 pairs at 2.53 Å, 2/3 of the Mn1–Mn2 pairs at 2.69 Å, 1/3 of the Mn2–Mn4 pairs at 2.71 Å and all at 2.74 Å)", "energy_meV_per_magnetic_atom": -15.5}, {"order": "spins opposed in none of the Mn1–Mn3 pairs at 2.52 Å, none of the Mn2–Mn3 pairs at 2.53 Å, 2/3 of the Mn1–Mn2 pairs at 2.69 Å, none of the Mn2–Mn4 pairs at 2.71 Å and 2/3 at 2.74 Å", "energy_meV_per_magnetic_atom": -15.3}, {"order": "spins opposed in none of the Mn1–Mn3 pairs at 2.52 Å, none of the Mn2–Mn3 pairs at 2.53 Å, 2/3 of the Mn1–Mn2 pairs at 2.69 Å, 2/3 of the Mn2–Mn4 pairs at 2.71 Å and 2/3 at 2.74 Å", "energy_meV_per_magnetic_atom": -4.8}, {"order": "parallel spins", "energy_meV_per_magnetic_atom": 0}, {"order": "spins opposed in all of the Mn1–Mn3 pairs at 2.52 Å, none of the Mn2–Mn3 pairs at 2.53 Å, all of the Mn1–Mn2 pairs at 2.69 Å, all of the Mn2–Mn4 pairs at 2.71 Å and all at 2.74 Å", "energy_meV_per_magnetic_atom": 32}]}, "ground_state": {"method": "r²SCAN", "program": "dft", "energy_above_hull_meV_per_atom": 13}, "notes_on_the_results": {"notes": ["A like structure relaxes to a lower minimum, which may have another magnetic order, so the kind of order isn't decided.", "By their coarse meshes of k-points, the list's energies can be several meV off.", "The crystal lies 13 meV per atom above another structure of this formula, one from Alexandria in space group P-6, which starts out like this one and relaxes to a lower minimum.", "The magnetic order is undecided, since the lowest states are too close to rank with confidence. One of them has a net moment of 8.8 μB per formula unit, and the values are for another. Spins are parallel out to 2.58 Å, and opposed in 2/3 of the Mn1–Mn2 pairs at 2.65 Å and in 2/3 of the Mn2–Mn4 pairs at 2.75 Å.", "This is the lowest state found from 25 collinear starts. The list's distances and energies, per Mn, are from rougher runs with fewer k-points, on the structure relaxed from parallel spins. With the two compared states relaxed and with the full k-points, this state lies 36 meV per Mn below parallel spins. The list leaves out further states, from −2.8 up.", "By our own fit to the orders' energies, the couplings compete. So a non-collinear order, which this search leaves out, is likely to be lower.", "In its magnetic order, a distortion strains the crystal by up to 0.3% and shifts atoms by up to 0.10 Å, which is averaged out in the structure that is given."]}}